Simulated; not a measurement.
{"formula": "CeCu3Mn4O12", "space_group": "Im-3", "property": "orbital make-up of the electronic states", "method": {"name": "r²SCAN+U (U = 1 eV on Ce and 1.7 eV on Mn), with Löwdin's projections of the states", "program": "dft", "known_error": "We haven't tested it with a U on an f shell, and without a U another choice of orbitals often changes a share by 10 to 60% of itself, and typically moves a centre by 0.1 eV, or by 0.3 for an early metal's d and 0.7 for a metal's p."}, "notes": ["The DFT code projects the states on free atoms' orbitals, made orthogonal by Löwdin's method, and our own script averages over energy, so counts and shares are approximate.", "A shell's centre is the mean energy of the middle 80% of its filled states, over all its element's atoms, and its marks are the means around their 10% and 90% points. Its count includes its share of the bonds, so a formally empty shell has one too.", "What a shell has below the lowest energy that is counted, as in the 2s bands of N, O and F, is left out, so its count can be short.", "Energies are from the Fermi level, and states are counted down to −12 eV. A shell may have gaps between its marks, so its centre is a mean and needn't be a level. Weight in a distant band can pull a mark far out, and the centre too.", "The U lowers the filled states of the shell that it acts on and raises the empty ones, so these figures depend on its size.", "Densities of states are of both spins, and are converged to about 5%, except beside narrow peaks and in dips. Those at the Fermi level are averaged over about 0.1 eV, so beside a steep edge they take in its tail.", "The rest of the states lies in shells that aren't named, such as most elements' outer s, or in no orbital, as between the atoms. Most metals' empty p shells aren't projected on, so their neighbours' counts and shares take in part of that weight.", "The d shell of Ce is wide enough to take in part of the neighbours' states, so its weight in the filled states and at the Fermi level can be too high.", "These states are calculated without spin–orbit coupling, which would split Ce 4f.", "The remaining notes are on the crystal's structure and ground state.", "r²SCAN+U can choose the wrong magnetic order, or give one to a crystal that really has none."], "caution": "The crystal's structure or ground state is in some doubt; see the notes after the results.", "values": {"filled_shells": {"Ce 5d": {"electrons_per_atom": 1.4, "centre_eV": -4.68, "lower_mark_eV": -7.1, "upper_mark_eV": -2.1}, "Ce 4f": {"electrons_per_atom": 0.8, "centre_eV": -2.61, "lower_mark_eV": -5.2, "upper_mark_eV": -1.0}, "Cu 3d": {"electrons_per_atom": 9.2, "centre_eV": -2.7, "lower_mark_eV": -5.3, "upper_mark_eV": -1.5}, "Mn 3d": {"electrons_per_atom": 4.8, "centre_eV": -4.77, "lower_mark_eV": -7.0, "upper_mark_eV": -1.7}, "O 2p": {"electrons_per_atom": 5.0, "centre_eV": -4.37, "lower_mark_eV": -6.8, "upper_mark_eV": -1.8}}, "states_at_the_fermi_level_per_eV_per_atom": 0.21, "mean_states_per_eV_per_atom_in_ranges_from_the_fermi_level": {"−1.5 to 0 eV": 0.26, "−0.3 to 0 eV": 0.2, "0 to 0.3 eV": 0.19, "0 to 1.5 eV": 0.65}, "shares_at_the_fermi_level_percent": {"Mn 3d": 46, "O 2p": 31, "Cu 3d": 10, "Ce 4f": 5, "the rest": 8}, "states_at_the_fermi_level_per_eV_per_atom_of_its_element": {"Ce 5d": 0.014, "Ce 4f": 0.2, "Cu 3d": 0.13, "Mn 3d": 0.47, "O 2p": 0.11}}, "structure": {"cell": {"a": 7.323}, "sites": [["Ce", "2a", 0, 0, 0], ["Cu", "6b", 0, 0.5, 0.5], ["Mn", "8c", 0.25, 0.25, 0.25], ["O", "24g", 0, 0.1758, 0.2978]], "relaxed_in": "r²SCAN+U (U = 1 eV on Ce and 1.7 eV on Mn)", "starting_structure": "a calculated one from the Materials Project"}, "ground_state": {"method": "r²SCAN+U", "program": "dft", "energy_above_hull_meV_per_atom": 0, "magnetic_order": "ferrimagnetic"}, "notes_on_the_results": {"notes": ["Within 1.5 eV of the Fermi level the density of states, per eV and atom and averaged over about 0.1 eV, is highest (2.91) at +0.50 eV. It stays above half of that from +0.38 to +0.62 eV. Within 1.5 eV of the Fermi level it is lowest (0.076) at −0.60 eV.", "The remaining notes are on the crystal's structure and ground state.", "The Mn ions lie on a symmetry axis and, by a rough count from the net moment, may have their d level partly filled, and no run started from a Jahn–Teller distortion that alternates from ion to ion. So r²SCAN+U could have missed a gap that needs such a distortion, or an order of the orbitals or charges.", "The electrons with a U may settle in several states, and this is the lowest that a search found in this cell.", "The crystal comes out as a metal with its U, which suits insulators: a U favours moments, and an order of charges or orbitals that would open a gap can be missed."]}, "run_times": {"this_property": ["r²SCAN+U single point with density of states (20 atoms, 7×7×7 k-mesh, 13×13×13 k-mesh for the density of states, spin-polarised): 94 s on 16 vCPUs (AMD EPYC)."]}}